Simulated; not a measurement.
{"formula": "Sr3GaN3", "space_group": "P6_3/m", "property": "point defect", "of": {"defect": "N vacancy"}, "method": {"name": "HSE06 supercell at one k-point, with the atoms held where r²SCAN left them after a search in PBEsol, and corrected for its size", "program": "VASP 6.6.1, with our DFT code for the band gap and the permittivities, and pydefect 0.10.1 for the correction", "known_error": "Seven anion vacancies' levels were 0.5 eV from measured ones on average."}, "notes": ["Charges from +3 to +1 were calculated, in a supercell of 84 atoms whose images lie 10.8 Å apart. There, at one mean-value k-point, away from Γ, VASP relaxed five defect structures with PBEsol, and then, with r²SCAN, the best at each charge that the defect held. A relaxation stops, often at its first step in the second functional, once it is predicted to gain under 4 meV more in the first or 8 meV in the second, and that gain is counted. One that runs out of steps may have up to 50 meV left. The size correction (after Kumagai and Oba) uses a static permittivity of 13.7 to 14.3 by axis.", "A shallow level's depth isn't the hybrid's own, since the model takes its mass and permittivity from the study in r²SCAN."], "caution": "Some of these results are doubtful; see the notes after them.", "structure": {"cell": {"a": 7.57, "c": 5.408}, "sites": [["Sr", "6h", 0.358, 0.0719, 0.25], ["Ga", "2c", "1/3", "2/3", 0.25], ["N", "6h", 0.0956, 0.693, 0.25]], "relaxed_in": "r²SCAN", "starting_structure": "a measured one from the Crystallography Open Database"}, "values": {"host_band_gap_eV": 1.42, "stable_charges": [2, 1, 0], "further_charges_may_be_stable": true, "transition_levels": [{"charges": "+2/+1", "above_valence_band_eV": 0.47, "below_conduction_band_eV": 0.95}, {"charges": "+1/0", "above_valence_band_eV": 1.41, "below_conduction_band_eV": 0.02, "kind": "shallow donor"}]}, "ground_state": {"method": "r²SCAN", "program": "our DFT code", "energy_above_hull_meV_per_atom": 0, "magnetic_order": "none"}, "notes_on_the_results": {"notes": ["VASP then ran HSE06 on three of the defect's structures and on the perfect cell, with the atoms held. Those are the states that were stable in r²SCAN or might become so, and the hybrid hasn't tested any other charge. The valence-band top is the perfect cell's highest level, moved by r²SCAN's step from its k-point to the true top, and the gap of 1.4 eV is HSE06's by our DFT code.", "As the Fermi level rises through the gap, the defect's charge goes from +2 to +1, then 0. (+2/+1) lies 0.47 eV above the valence-band top and 0.95 eV below the conduction-band bottom. (+1/0) is shallow: no supercell had that charge, and a hydrogen-like model with a calculated band mass of 0.24 free-electron masses binds it by roughly 0.017 eV. No negative state was found to be stable in the gap.", "Counting from the valence-band top, the study from r²SCAN's energies, in the same gap, has (+2/+1) at 0.53 eV; (+1/0) shallow, about 0.017 eV from the conduction-band bottom by a hydrogen-like model.", "At a charge of +2, with one unpaired electron and 70% of the atoms' spin on two N and one Ga, its nearest Ga (at first 1.91 Å away) moves about 0.15 Å outwards. At a charge of +1, its nearest Ga (at first 1.91 Å away) moves about 0.05 Å inwards.", "No run was made at a charge of 0, so a deeper state there isn't ruled out. No run was made at a negative charge, since the search stops where PBEsol shows no level of the defect's own for more electrons, so such a state isn't ruled out. No search was made for a distortion that traps its electron on the host's atoms, and one so light is taken to stay free.", "The remaining notes are on the crystal's structure and ground state.", "At its size, the gap in r²SCAN is typically 20 to 40% too narrow, by our tests, and can be under half the real one."]}, "run_times": {"this_property": ["Our DFT code, r²SCAN single point (14 atoms, 45 k-points): 5 s on 4 vCPUs (Intel Xeon 6975P-C).", "Our DFT code, HSE06 single point with band energies (14 atoms, 80 k-points, bands at 1 k-point): 49 s on 16 vCPUs (AMD EPYC).", "Our DFT code, r²SCAN single point with band energies (14 atoms, 96 k-points, bands at 4 k-points): 10 s on 4 vCPUs (AMD EPYC).", "Our DFT code, r²SCAN DFPT Γ-point phonons, permittivity and Born charges with their ground state (14 atoms, 96 k-points, further k-points of its own for the field's response): 2.0 min on 4 vCPUs (AMD EPYC 9R45).", "pydefect, finite-size charge corrections, 11 runs: 2 to 4 s each on 4 vCPUs (AMD EPYC), summing to 30 s.", "Its runs, timed or not, include those on the perfect crystal, and the semilocal search for the defect's structures."]}}